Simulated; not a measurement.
{"formula": "NiFe2Ti3(PO4)6", "space_group": "P1", "property": "refractive index and optical absorption", "method": {"name": "r²SCAN+U by independent particles, moved to HSE06's gap, without excitons, local fields, phonons or spin–orbit coupling", "program": "dft", "known_error": "We have no test on magnets, and in our tests on 54 other crystals with direct gaps over 1.2 eV, it missed the refractive index measured below the gap by 3% on average."}, "notes": ["In a magnet one shift for all transitions is crude, and those within an ion's own shell, which colour many such crystals, are missing.", "The onsets share the error of HSE06's gap. In our tests on 44 magnetic insulators of 3d metals, HSE06 missed the measured gap, mostly an edge of absorption, by 0.7 eV on average, and was usually too wide.", "The remaining notes are on the crystal's structure and ground state.", "In our tests on oxides, the gap in r²SCAN with a U missed measured ones by 0.5 eV on average, and was about as often too wide as too narrow.", "r²SCAN+U can choose the wrong magnetic order, or give one to a crystal that really has none.", "With a U, an order of the d orbitals can distort a crystal far more than it really does."], "caution": "Some of these results are doubtful; see the notes after them.", "structure": {"cell": {"a": 8.447, "b": 8.457, "c": 8.495, "alpha": 60.8, "beta": 60.77, "gamma": 60.93}, "sites": [["Ni", "1a", 0, 0, 0], ["Fe", "1a", 0.1383, 0.1367, 0.1398], ["Fe", "1a", 0.6386, 0.6394, 0.6402], ["Ti", "1a", 0.2832, 0.2815, 0.2845], ["Ti", "1a", 0.4967, 0.4949, 0.4957], ["Ti", "1a", 0.7851, 0.7857, 0.7881], ["P", "1a", 0.0958, 0.6821, 0.3935], ["P", "1a", 0.1859, 0.5987, 0.8945], ["P", "1a", 0.3919, 0.0956, 0.6844], ["P", "1a", 0.6005, 0.8929, 0.187], ["P", "1a", 0.6828, 0.3922, 0.0957], ["P", "1a", 0.8932, 0.1852, 0.6004], ["O", "1a", 0.0222, 0.6445, 0.8279], ["O", "1a", 0.0564, 0.1927, 0.404], ["O", "1a", 0.0957, 0.8743, 0.2372], ["O", "1a", 0.1409, 0.5203, 0.3274], ["O", "1a", 0.1573, 0.7519, 0.9532], ["O", "1a", 0.1937, 0.4, 0.055], ["O", "1a", 0.2327, 0.0947, 0.8738], ["O", "1a", 0.2505, 0.6215, 0.4761], ["O", "1a", 0.3301, 0.1408, 0.5197], ["O", "1a", 0.3839, 0.5693, 0.7323], ["O", "1a", 0.402, 0.053, 0.1969], ["O", "1a", 0.4731, 0.251, 0.6266], ["O", "1a", 0.5207, 0.3271, 0.1381], ["O", "1a", 0.5525, 0.899, 0.7], ["O", "1a", 0.5693, 0.7292, 0.3819], ["O", "1a", 0.6212, 0.471, 0.2533], ["O", "1a", 0.6471, 0.8289, 0.0219], ["O", "1a", 0.6945, 0.5562, 0.9018], ["O", "1a", 0.7328, 0.3827, 0.5662], ["O", "1a", 0.7543, 0.9496, 0.1615], ["O", "1a", 0.8281, 0.021, 0.6444], ["O", "1a", 0.8754, 0.2372, 0.0911], ["O", "1a", 0.898, 0.6953, 0.5537], ["O", "1a", 0.9485, 0.1573, 0.7552]], "relaxed_in": "r²SCAN+U (U = 2.4 eV on Ni, 2.5 eV on Fe and 1.4 eV on Ti)", "starting_structure": "a calculated one from the Materials Project"}, "values": {"refractive_index_at_long_wavelengths": 1.86, "electronic_permittivity": 3.46, "refractive_index_at_589_nm": 1.93, "refractive_index_at_589_nm_by_polarisation": {"at 59° from b": 1.91, "at 50° from c": 1.91, "at 33° from a": 1.97}, "birefringence_at_long_wavelengths": 0.04, "birefringence_at_589_nm": 0.064, "abbe_number": null, "onset_of_direct_absorption_at_1_per_μm_eV": 2.42, "onset_above_band_gap_eV": 0.01, "onset_of_direct_absorption_at_10_per_μm_eV": 3.96, "direct_absorption_at_589_nm_per_μm": 0, "efficiency_of_an_ideal_solar_cell_0.5_μm_thick_by_direct_absorption_percent": 7.1}, "ground_state": {"method": "r²SCAN+U", "program": "dft", "energy_above_hull_meV_per_atom": 18, "magnetic_order": "ferrimagnetic", "kind_of_order_is_decided_in_this_method": false}, "notes_on_the_results": {"notes": ["Every transition is moved up by 0.60 eV, which makes the least direct gap 2.41 eV, as in HSE06. That is also its band gap.", "The transition across r²SCAN+U's least direct gap, at Γ, is weak: its Kane energy 2|p|²/m is 0.03 eV, as a mean over polarisations. The first transition at that point whose mean Kane energy is 1 eV or more lies 1.61 eV higher.", "Some polarisation reaches 1 per μm at 2.41 eV, but from 2.53 to 2.86 eV none does, and only at 3.50 eV do they all. The first polarisation lies at 34° from a and the last at 31° from b, 26° apart. In between, the strongest absorption falls back to 0.08 per μm, at 2.56 eV.", "Up to 9 eV, the mean ε₂, smoothed by 0.1 eV, has peaks of 2.7 at 4.8 eV and 2.0 at 7.9 eV.", "The mean index rises by 0.0130 from 656 to 486 nm, for an Abbe number of 71.4, which doesn't count, since the crystal absorbs at or near those wavelengths.", "Sunlight (AM1.5G) offers 7.3 mA/cm² above the band gap of 2.41 eV, of which a film 500 nm thick on a mirror, with no reflection at its front, absorbs 3.7. With only the radiative loss of a perfect absorber with that gap, a film's efficiency would be 7.1%.", "A weaker band lies below the main absorption, and the onset at 1 per μm may be either's.", "The remaining notes are on the crystal's structure and ground state.", "The crystal's structure is within 0.1 Å of space group R3.", "The crystal's relaxation began in space group R3 with 36 atoms in the primitive cell, and didn't keep that symmetry.", "The magnetic order is undecided, since the lowest states are too close to rank with confidence."]}, "run_times": {"this_property": ["HSE06 single point with band energies (36 atoms, 3×3×3 k-mesh, bands at 7 k-points, spin-polarised): 2.0 min on 32 vCPUs (AMD EPYC).", "r²SCAN+U single point with independent-particle optics (36 atoms, 144 k-points, 36-point k-mesh for the optics, 262 bands, k·p interpolation between the k-points, spin-polarised): 18 s on one H100 GPU.", "r²SCAN+U single point with independent-particle optics (36 atoms, 144 k-points, 1 k-point for the optics, 80 empty bands, spin-polarised): 8.7 min on 16 vCPUs (Intel Xeon 6975P-C).", "Together these used 3.4 vCPU-hours and 18 s of an H100."]}}